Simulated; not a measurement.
{"formula": "Na2ScBr5", "space_group": "Cmcm", "property": "band gap", "method": {"name": "HSE06, without phonons or spin–orbit coupling, but for the values that name the coupling", "program": "dft"}, "notes": ["HSE06's band edges were sought on its k-mesh, at points where the ground state's bands lie at or near their edges, and where its own levels pointed to a narrower gap. So a place that symmetry doesn't fix is usually taken from those bands, and is only rough.", "Coordinates of k are in the reciprocal axes of the conventional cell."], "structure": {"cell": {"a": 5.523, "b": 13.637, "c": 13.507}, "sites": [["Na", "8f", 0, 0.1571, 0.0638], ["Sc", "4c", 0, 0.8127, 0.25], ["Br", "4c", 0, 0.291, 0.25], ["Br", "8f", 0, 0.0517, 0.6197], ["Br", "8f", 0, 0.3193, 0.603]], "relaxed_in": "r²SCAN+rVV10", "starting_structure": "a calculated one from the Alexandria database"}, "values": {"band_gap_eV": 4.14, "gap_type": "indirect", "valence_top_at": "Γ", "conduction_bottom_at": "zone-boundary point k = (0, 1, 0)", "least_direct_gap_eV": 4.21, "least_direct_gap_at": "near k = (0.11, 0.04, 0)", "band_gap_with_spin_orbit_eV": 4.09}, "ground_state": {"method": "r²SCAN+rVV10", "program": "dft", "energy_above_hull_meV_per_atom": 79, "band_gap_eV": 3.17, "magnetic_order": "none"}, "notes_on_the_results": {"notes": ["The gap with spin–orbit coupling is HSE06's, less the 0.05 eV that the coupling takes from the gap in r²SCAN on this structure."], "on_the_method": {"known_error": "In our tests on ten ionic halides to which it gave 4 to 6 eV, HSE06 was 1.1 to 2.6 eV narrower than the measured band gap."}}, "run_times": {"this_property": ["HSE06 single point with band energies (16 atoms, 12 k-points, bands at 6 k-points): 9 s on 16 vCPUs (AMD EPYC).", "r²SCAN single point, 2 runs (16 atoms): 14 s (16 k-points) and 29 s (80 k-points) on 4 vCPUs (Intel Xeon).", "r²SCAN single point with band energies (16 atoms, 16 k-points, bands at 44 k-points): 10 s on 16 vCPUs (Intel Xeon).", "r²SCAN single point with band energies, 3 runs (16 atoms, 16 k-points): from 28 s (bands at 20 k-points) to 32 s (bands at 23 k-points) on 4 vCPUs (Intel Xeon), summing to 91 s.", "r²SCAN+SOC single point with band energies (16 atoms, 16 k-points, with a search for the band edges over many further k-points): 13 s on 16 vCPUs (Intel Xeon).", "Together these used 17 vCPU-minutes.", "Of these, the runs added for a study of the band edges with spin–orbit coupling (methods run: r²SCAN, r²SCAN+SOC) used 15 vCPU-minutes.", "A calculation may also rest on runs that weren't added for it."]}}